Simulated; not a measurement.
{"formula": "Ti2WGe2", "space_group": "P4/mbm", "property": "Bader charges", "method": {"name": "r²SCAN, with Bader's analysis of the density", "program": "our DFT code", "known_error": "In our tests on over 100 crystals, our DFT code's and VASP's mean charges of an element differed by 0.01 e in the median, and by about 0.3 e at most, in perchlorates, where our DFT code's match a calculation with all the electrons."}, "notes": ["A Bader charge is not an oxidation state: in a salt it's usually smaller, and in an alloy it also counts how the atoms share the space.", "Our own script averages the atoms' charges, and gives any maximum of the density on a bond between two like atoms of a non-metal or metalloid to those atoms.", "Electrons between the atoms, as in an electride, count as an atom's unless the density has a maximum there.", "The values leave out spin–orbit coupling."], "structure": {"cell": {"a": 6.638, "c": 3.511}, "sites": [["Ti", "4g", 0.171, 0.671, 0], ["W", "2b", 0, 0, 0.5], ["Ge", "4h", 0.3676, 0.8676, 0.5]], "relaxed_in": "r²SCAN", "starting_structure": "a calculated one from the Alexandria database"}, "values": {"mean_charges_e": {"Ti": 1.33, "W": -0.26, "Ge": -1.2}, "mean_basin_volumes_Å3": {"Ti": 10.2, "W": 20.5, "Ge": 18.2}}, "ground_state": {"method": "r²SCAN", "program": "our DFT code", "energy_above_hull_meV_per_atom": 30, "magnetic_order": "none"}, "run_times": {"this_property": ["Our DFT code, r²SCAN single point with Bader charges (10 atoms, 576 k-points): 35 s on 4 vCPUs (AMD EPYC)."]}}